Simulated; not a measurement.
{"formula": "Cs2AgBiCl6", "space_group": "Fm-3m", "property": "relaxed structure and ground state", "method": {"name": "r²SCAN-L", "program": "VASP 6.6.1", "in_general": "The crystal is relaxed with density functional theory in VASP, a plane-wave PAW code, using r²SCAN-L, a meta-GGA functional that takes the density's Laplacian in place of the orbitals' kinetic energy, with spin. DFT starts from a learned potential's guess (PET-MAD or PET-OMat) where that lies near the starting structure, and from the starting structure too where the guess goes far. A few collinear magnetic orders are tried wherever a moment survives, and the relaxation keeps the starting symmetry unless such an order lowers it. All this is at 0 K, for perfectly ordered crystals, without zero-point energy, spin–orbit coupling, a Hubbard U or long-range dispersion forces. VASP gives the energies, forces and stresses, and our own optimiser moves the atoms and the cell, with the stress corrected for the finite cutoff. With moments it converges badly in VASP at these settings. In our tests on 16 small magnets a tenth of its runs failed, and only four crystals had a result after four or more hours on 16 CPUs. Four elements that it doesn't take here converged in it to energies that seem too low by over 0.1 eV per atom, and a compound could do the same.", "caveats": ["Spin–orbit coupling, which is left out, may narrow this gap. In our tests on 266 insulators with bismuth, pooled over methods from PBE and r²SCAN to hybrids and G₀W₀, it took 0.45 eV off the gap in the median, and up to 1.7.", "In our tests this functional took one or more elements, which it isn't run on, to energies that seem too low by over 0.1 eV per atom. A compound could do the same."]}, "values": {"volume_Å3_per_atom": 31.59, "density_g_per_cm3": 4.18, "formation_energy_eV_per_atom": -1.55, "band_gap_eV": 2.12, "least_direct_gap_eV": 3.04, "magnetic_order": "none"}, "structure": {"cell": {"a": 10.811}, "sites": [["Cs", "8c", 0.25, 0.25, 0.25], ["Ag", "4a", 0, 0, 0], ["Bi", "4b", 0.5, 0.5, 0.5], ["Cl", "24e", 0.2498, 0, 0]], "relaxed_in": "r²SCAN-L", "starting_structure": "a measured one from the Crystallography Open Database", "before_relaxation": {"space_group": "Fm-3m", "cell": {"a": 10.793}, "sites": [["Cs", "8c", 0.25, 0.25, 0.25], ["Ag", "4a", 0, 0, 0], ["Bi", "4b", 0.5, 0.5, 0.5], ["Cl", "24e", 0.2522, 0, 0]]}}, "measured": ["Measured at an unlisted temperature: a = 10.793 Å (Gao et al., RSC Advances, 2024; COD 7249637). The relaxed volume is 0.5% larger. In the measured cell, the relaxed fractional coordinates put every atom within 0.03 Å of its measured place."], "notes_on_the_results": {"notes": ["Relaxed Cs₂AgBiCl₆: space group Fm-3m, 10 atoms in the primitive cell, 31.59 Å³ per atom, 4.18 g/cm³", "Neighbours: Cs has 12 Cl at 3.82 Å [CsCl₁₂ cuboctahedron]. Ag has 6 Cl at 2.70 Å [AgCl₆ octahedron]. Bi has 6 Cl at 2.71 Å [BiCl₆ octahedron]. Cl has 1 Ag at 2.70 Å, 1 Bi at 2.71 Å (Ag–Cl–Bi 180°) and 4 Cs at 3.82 Å.", "Formation energy: −1.550 eV per atom, from bcc Cs (space group Im-3m), fcc Ag (space group Fm-3m), rhombohedral Bi (space group R-3m) and Cl₂ molecules.", "Magnetism: no moments survive from a start with parallel spins.", "Band gap (r²SCAN-L): 2.12 eV, indirect, from X to L. The least direct gap is 3.04 eV, at a point near k = (0.76, 0.5, 0.24). Spin–orbit coupling, which is left out, may narrow this gap. In our tests on 266 insulators with bismuth, pooled over methods from PBE and r²SCAN to hybrids and G₀W₀, it took 0.45 eV off the gap in the median, and up to 1.7. Here k is in the reciprocal axes of the conventional cell."]}, "run_times": {"this_calculation": ["VASP, r²SCAN-L single point, 2 runs (10 atoms): 3.9 min (4×4×4 k-mesh) and 4.0 min (16 k-points, spin-polarised, light settings) on 4 vCPUs (AMD EPYC).", "The learned potential PET-OMat, finite-difference Hessian to precondition DFT's relaxation (10 atoms): 9 s on 4 vCPUs (AMD EPYC).", "VASP, r²SCAN-L relaxation (10 atoms, 16 k-points, 3 steps): 6.0 min on 4 vCPUs (AMD EPYC).", "VASP, r²SCAN-L single point with band energies (10 atoms, 3×3×3 k-mesh, bands at 49 k-points): 8.9 min on 4 vCPUs (AMD EPYC).", "Together these used 92 vCPU-minutes."]}}